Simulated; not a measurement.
{"fragment": "Si2H6", "formula": "Si2H6", "covered_by": "Cl*, 6 in the cell, or 5.7 a nm²", "face": "δ-Ni₂Si(100)", "about": "Part of a network of reactions for the thermal atomic layer deposition of Ni2Si on itself. The slab was cut from the crystal at rev-vdW-DF2's lattice (a = 5.016, b = 3.715, c = 7.040 Å), and is 6.9 Å thick, with its lowest 44% of atoms held and Ni outermost. In rev-vdW-DF2 it had the lowest surface energy, by only 1 to 3%, of 57 endings of 9 low-index faces that aren't polar, each in its smallest cell, at chemical potentials midway between those of the film's equilibria with its two neighbouring solids. In rev-vdW-DF2's tests of this slab with Cl, CO and an adatom, a finer k-mesh than the energies' moved an energy of adsorption by up to 0.007 eV (0.5%), a wider cell (where the site was the same) by 0.009 eV (0.7%), and more held layers by 0.07 eV (5.0%), where the percentages are of those energies' mean size. The film is taken to be this form of the crystal, though it may grow in another, or be amorphous.", "method": "Plane-wave PAW DFT in our DFT code. rev-vdW-DF2 made the structures and vibrations, from starts that learned potentials proposed, and r²SCAN+rVV10, optB88-vdW and RPBE are single points on those structures. optB88-vdW is close kin to rev-vdW-DF2, so their agreement shows little. RPBE has no dispersion, so it binds large fragments too weakly, to the slab and to each other. A star marks what is adsorbed. Energies are electronic, with no zero-point energy unless they say so. PET-MAD ran with D3 dispersion. The slab is Ni48Si24, with its lowest 32 atoms held, in a cell of 1.05 nm² by 25 Å, with a dipole correction. Its k-mesh is 2×2 shifted for structures and 3×3 for energies, which are extrapolated from a Gaussian smearing of 0.2 eV. Each energy had a search for lower electronic states. rev-vdW-DF2's also tested for a magnet, and the other methods have spin only where it found one. In a bond or a structure the slab's atoms are marked (s) and the layer's (l), and z is from the slab's highest atom under the layer alone. Atoms count as bonded within 1.22 times the sum of their covalent radii plus 0.1 Å, and hollows of different stacking aren't told apart. Wavenumbers are with the slab held still, so by the reduced mass the stretch of a bond to one of its atoms is too low, by up to about half where that atom is much the lighter. The layer is held still too, so the stretch of a heavy atom's bond to one of its light atoms can be several times too low. The layer's copies are spectators, and whatever the equation names is added to them. Every structure has that same count, which stay whole on the slab but are arranged anew, and its energy is taken against the layer alone, as its own search arranged it, which needn't be the lowest way. What is added can squeeze the spectators into the rest of a small cell, which can cost more than on a wide face at this coverage. Only a metal atom that is added, bare or in a complex, may bond to spectators, and not if one of its ligands is their like. Any other bond to one counts as another species, and so as another step. Whether such a layer would form, or last at a process's temperature, isn't tested here.", "the_layer_alone_in_rev-vdW-DF2": {"copies_by_their_bonds": {"Cl to 2 Ni": 4, "Cl to 1 Ni and 1 Si": 2}}, "known_errors": ["Against 9 binding energies of H, O and small molecules on Ru, Rh and Ir, derived from measurements, the mean absolute error was 0.33 eV (29% of the mean size) in rev-vdW-DF2, 0.49 (43%) in r²SCAN+rVV10, 0.33 (29%) in optB88-vdW and 0.29 (25%) in RPBE. In rev-vdW-DF2, all of them were too strong. RPBE's error is mostly that of NH₃ and two alkanes, which it binds too weakly or not at all. In rev-vdW-DF2, 7 differences between them of over 0.2 eV (0.61 on average) were 25% off, and 100% had the right sign. So rev-vdW-DF2 missed our pass mark (0.2 eV and 25%, with differences under 50% off and 85% right in sign). Trends between faces are barely tested. No measured case had a halogen, a precursor or a large ligand, or was on Mo or a compound.", "That check is of clean faces. Among spectators only two values were checked, water's binding among O on Ru and CO's barrier to burning among O on Rh (with 0.44 of a layer, against the measured 0.5), and the mean absolute error was 0.18 eV (20% of the mean size) in rev-vdW-DF2, 0.33 (37%) in r²SCAN+rVV10, 0.18 (21%) in optB88-vdW and 0.27 (30%) in RPBE. These are too few for a pass.", "A lower arrangement may exist. A fragment that is no step's reactant has seldom had such a start.", "Of 161 random states and tops on covered faces, a search twice as long from another seed found one lower by over 0.1 eV for 29 (18%), by 1.12 eV at most, and only a higher one for 25. It found one for 1 of the 2 that had none.", "In 14 random cases with no spin in the narrower cells, VASP's r²SCAN+rVV10 gave the saddles' heights over their two ends within 0.008 eV of this program's on average (1.0% of their mean size), and 0.04 eV at worst."], "search": "The learned potential PET-MAD relaxed 56 starts, and then 32 changes to the lowest. The starts brought the free molecule down onto the layer or into a hole in it, or took its poses from the clean face, so a lower form may lie behind a barrier. Some were set aside, as it broke up (9 starts). Another learned potential relaxed the lowest again. DFT relaxed 6 of the proposed structures.", "reaction": "Si2H6(g) → Si2H6*", "its_energy_eV": {"covered": {"rev-vdW-DF2": -1.52, "r²SCAN+rVV10": -1.82, "optB88-vdW": -1.46, "RPBE": -0.49, "range": "1.33 eV, 101% of their mean size (0.36 eV without RPBE)", "signs": "agree"}, "clean": {"rev-vdW-DF2": -3.0, "r²SCAN+rVV10": -3.45, "optB88-vdW": -2.71, "RPBE": -2.06}}, "rise_from_the_clean_face_eV": {"rev-vdW-DF2": 1.48, "r²SCAN+rVV10": 1.62, "optB88-vdW": 1.25, "RPBE": 1.57, "range": "0.37 eV, 25% of their mean size (0.37 eV without RPBE)", "signs": "agree"}, "entrance": "PET-MAD pressed the molecule through the layer onto the slab and lifted it off in several ways, and DFT relaxed only the highest point of the lowest one or two, with the height of its centre held and springs that keep its bonds from stretching far, which can raise it. A point whose layer then moved by over 0.8 Å is passed over, so the easiest way in may be lower. It lay 3.6 Å from the slab, and at -0.28 eV against the free molecule in rev-vdW-DF2. So no clear barrier over the gas was seen, but the potential may hide one further in. The layer moved by up to 0.3 Å in that relaxation, so a point further in may lie higher.", "in_rev-vdW-DF2": {"bonded": "Si to 2 Ni; H to 1 Ni (×2)", "bonded_on_the_clean_face": "Si to 2 Ni (×2); H to 1 Ni (×4)", "bonds_to_the_slab_Å": {"Si5–Ni(s)": [2.29, 2.4], "H6–Ni(s)": [1.55], "H7–Ni(s)": [1.57]}, "own_bonds_Å": {"Si1–H2": 1.5, "Si1–H3": 1.49, "Si1–H4": 1.49, "Si1–Si5": 2.36, "Si5–H6": 1.73, "Si5–H7": 1.71, "Si5–H8": 1.49}, "bader_charge_e": 0.16, "bader_charges_e": {"Si1": 2.08, "H2": -0.64, "H3": -0.63, "H4": -0.63, "Si5": 1.42, "H6": -0.4, "H7": -0.41, "H8": -0.62}, "work_function_eV": {"the_layer_alone": 5.86, "with_it": 5.45}, "wavenumbers_cm-1": "54 83 131 170 208 233 310 398 437 505 511 710 734 840 905 925 1002 1096 1592 1672 2141 2153 2169 2185", "to_the_nearest_spectators_Å": ["H8–Cl(l) 2.71", "H7–Cl(l) 2.71", "H6–Cl(l) 3.16"], "structure_Å": "Si1 0.00 0.00 3.56; H2 -0.77 0.55 4.72; H3 1.40 0.50 3.64; H4 -0.06 -1.49 3.62; Si5 -1.12 0.86 1.67; H6 -2.24 -0.43 1.41; H7 0.16 1.77 1.00; H8 -2.02 1.94 2.18; Ni(s) -0.28 1.52 -0.48; Ni(s) -1.99 -0.27 -0.11; Cl(l) -3.81 3.84 1.45; Cl(l) 1.87 3.81 1.53; Cl(l) -4.37 -2.76 1.18"}, "doubts": ["Some of these results are doubtful; see the notes after them."], "notes_on_the_results": {"doubts": ["On PET-MAD 9 of 56 starts of Si2H6* broke up, so it may split where it reaches the slab, as most of those starts put it in a ready hole in the layer. Its state is only the lowest that stayed whole.", "On PET-MAD 20 of 40 starts of Si2H6* on the clean face broke up, so it may split as it lands. Its state is only the lowest that stayed whole."]}, "run_times": ["a search for a fragment's layers with the learned potential PET-MAD (86 atoms): 2,637 s on 16 vCPUs (AMD EPYC).", "anneals by molecular dynamics, and relaxations with a learned potential, and not DFT (78 atoms): 63 s on one shared H100.", "relaxations with a learned potential, and not DFT, 2 runs (78 to 86 atoms): 1 s each on one shared H100.", "rev-vdW-DF2 relaxation of a slab in our DFT code, 11 runs (78 to 86 atoms): 54 to 173 s each on 16 vCPUs (AMD EPYC, Intel Xeon).", "rev-vdW-DF2 single point on a slab in our DFT code, with a search for lower electronic states, 7 runs (78 to 86 atoms): 24 to 586 s each on 16 vCPUs (AMD EPYC, Intel Xeon).", "a search for a fragment's poses with the learned potential PET-MAD (80 atoms): 359 s on 16 vCPUs (AMD EPYC).", "a search for a fragment's poses among spectators with the learned potential PET-MAD (86 atoms): 772 s on 16 vCPUs (Intel Xeon).", "r²SCAN+rVV10 single point on a slab in our DFT code, with a search for lower electronic states, 4 runs (78 to 86 atoms): 130 to 555 s each on 16 vCPUs (AMD EPYC, Intel Xeon).", "optB88-vdW single point on a slab in our DFT code, with a search for lower electronic states, 4 runs (78 to 86 atoms): 41 to 111 s each on 16 vCPUs (AMD EPYC, Intel Xeon).", "RPBE single point on a slab in our DFT code, with a search for lower electronic states, 4 runs (78 to 86 atoms): 35 to 154 s each on 16 vCPUs (AMD EPYC, Intel Xeon).", "rev-vdW-DF2 force constants of an adsorbate by finite differences in our DFT code, 2 runs (86 atoms): 383 to 418 s each on 16 vCPUs (Intel Xeon).", "rev-vdW-DF2 relaxation with a molecule's height held in our DFT code, with the learned potential PET-MAD choosing the steps, 2 runs (86 atoms): 62 to 94 s each on 16 vCPUs (AMD EPYC)."]}